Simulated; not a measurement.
{"formula": "FeCmTeO6", "space_group": "P-31c", "property": "refractive index and optical absorption", "method": {"name": "r²SCAN+U by independent particles, moved to HSE06's gap, without excitons, local fields, phonons or spin–orbit coupling", "program": "dft", "known_error": "We have no test on magnets, and in our tests on 54 other crystals with direct gaps over 1.2 eV, it missed the refractive index measured below the gap by 3% on average."}, "notes": ["Spin–orbit coupling, which is left out, narrows the band gap by an estimated 0.39 eV, and may move the onsets by as much. A solar cell's efficiency could be far from this one.", "The onsets share the error of HSE06's gap. We have no test on such magnets, and in our tests on four magnetic dioxides of actinides HSE06 missed the measured gap by 0.3 eV on average.", "The remaining notes are on the crystal's structure and ground state.", "Nearly all the compounds of Cm from which the hull is built are copies of like elements' compounds, so a missing competing phase is likelier than usual.", "In our tests on oxides, the gap in r²SCAN with a U missed measured ones by 0.5 eV on average, and was about as often too wide as too narrow.", "With spin–orbit coupling a gap in r²SCAN+U is usually too narrow, so it needn't be nearer the real one than the gap without.", "r²SCAN+U can choose the wrong magnetic order, or give one to a crystal that really has none."], "values": {"refractive_index_at_long_wavelengths": 1.99, "electronic_permittivity": 3.98, "refractive_index_at_589_nm": 2.04, "refractive_index_at_589_nm_by_polarisation": {"across c": 2.06, "along c": 2.0}, "birefringence_at_long_wavelengths": 0.054, "birefringence_at_589_nm": 0.061, "abbe_number": 26, "onset_of_direct_absorption_at_1_per_μm_eV": 3.88, "onset_above_band_gap_eV": 0.3, "onset_of_direct_absorption_at_10_per_μm_eV": 4.13, "direct_absorption_at_589_nm_per_μm": 0, "efficiency_of_an_ideal_solar_cell_0.5_μm_thick_by_direct_absorption_percent": 0.2}, "structure": {"cell": {"a": 5.2, "c": 10.047}, "sites": [["Fe", "2c", "1/3", "2/3", 0.25], ["Cm", "2b", 0, 0, 0], ["Te", "2d", "2/3", "1/3", 0.25], ["O", "12i", 0.0144, 0.3741, 0.6422]], "relaxed_in": "r²SCAN+U (U = 2.5 eV on Fe)", "starting_structure": "a guess, made by putting other elements into another crystal's structure, with its cell estimated from like compounds, by learned potentials and a fit to DFT's volumes"}, "ground_state": {"method": "r²SCAN+U", "program": "dft", "energy_above_hull_meV_per_atom": 0, "magnetic_order": "ferrimagnetic"}, "notes_on_the_results": {"notes": ["Every transition is moved up by 1.32 eV, which makes the least direct gap 3.71 eV, as in HSE06. The band gap in HSE06 is 3.58 eV, and without a phonon or the flip of a spin nothing is absorbed between the two.", "The transition across r²SCAN+U's least direct gap, at Γ, is weak: its Kane energy 2|p|²/m is 0.05 eV, as a mean over polarisations (0.00 across c and 0.14 along c). That is summed over the 2 transitions within about 0.03 eV of the lowest. The first transition at that point whose mean Kane energy is 1 eV or more lies 1.31 eV higher.", "Some polarisation reaches 1 per μm at 3.85 eV, and at 3.96 eV all of them do, a spread of 0.11 eV. By axis, it is first reached at 3.85 eV across c and 3.96 eV along c.", "Up to 11 eV, the mean ε₂, smoothed by 0.1 eV, has peaks of 1.6 at 4.3 eV, 2.7 at 6.5 eV, 3.9 at 7.9 eV and 4.7 at 10.7 eV.", "In a magnet one shift for all transitions is crude, and those within an ion's own shell, which colour many such crystals, are missing. If p, d or f levels of Cm and Te form a band edge, spin–orbit coupling mixes them, which can brighten a weak or forbidden transition, though not one that parity forbids, and can shrink the spread between polarisations. r²SCAN+U misplaces the f levels of Cm, so the transitions from or to them are unreliable."]}, "run_times": {"this_property": ["HSE06 single point with band energies (18 atoms, 32 k-points, bands at 1 k-point, spin-polarised): 2.0 min on 16 vCPUs (Intel Xeon).", "r²SCAN+U single point with independent-particle optics, 2 runs (18 atoms, 196 k-points, spin-polarised): 35 s (1 k-point for the optics, 60 empty bands) and 11 min (86 empty bands, k·p interpolation between the k-points) on 16 vCPUs (Intel Xeon).", "Together these used 3.6 vCPU-hours."]}}